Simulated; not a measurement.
{"formula": "Li2(OH)Cl", "space_group": "Pnma", "property": "elastic stiffness", "method": {"name": "r²SCAN, from the stresses under strains of about 1% with the atoms relaxed, at 0 K", "program": "dft", "known_error": "In our tests of r²SCAN on semiconductors and insulators without moments, the bulk modulus was typically 6% from the measured one (167 crystals), and the shear modulus 4%, mostly too high (57)."}, "notes": ["The constants are the independent ones, in Voigt's notation, with x along a and y in the plane of a and b.", "The first three moduli are a polycrystal's, as Hill's means of Reuss's and Voigt's bounds, and they give the sound speeds and the Debye temperature. The hydrostatic bulk modulus is a single crystal's, in the limit of zero pressure. The minimum conductivity is Cahill's estimate of what vibrations alone would carry in the same solid fully disordered, at high temperature, and isn't the crystal's.", "An elastically stable crystal can still have unstable vibrations.", "The remaining notes are on the crystal's structure and ground state.", "The gap in r²SCAN is typically 20 to 30% too narrow, by our tests."], "caution": "Some of these results are doubtful; see the notes after them.", "structure": {"cell": {"a": 9.619, "b": 5.398, "c": 5.665}, "sites": [["Li", "8d", 0.1189, 0.0002, 0.0654], ["O", "4c", 0.4792, 0.25, 0.3889], ["H", "4c", 0.4447, 0.25, 0.2288], ["Cl", "4c", 0.2969, 0.25, 0.8854]], "relaxed_in": "r²SCAN", "starting_structure": "a calculated one from the Materials Project"}, "values": {"bulk_modulus_GPa": 23.6, "shear_modulus_GPa": 10.0, "young_modulus_GPa": 26.3, "poisson_ratio": 0.31, "elastically_stable": true, "elastic_constants_GPa": {"C11": 32.3, "C12": 7.2, "C13": 25.0, "C22": 61.3, "C23": 11.2, "C33": 34.2, "C44": 11.6, "C55": 9.6, "C66": 8.7}, "density_g_per_cm3": 1.5, "hydrostatic_bulk_modulus_GPa": 23.4, "bulk_modulus_bounds_GPa": [23.4, 23.8], "shear_modulus_bounds_GPa": [8.4, 11.6], "universal_anisotropy_index": 1.9, "bulk_over_shear_modulus": 2.36, "young_moduli_along_x_y_z_GPa": [14.0, 57.6, 14.3], "linear_compressibilities_along_x_y_z_per_TPa": [20.0, 12.0, 10.7], "longitudinal_sound_speed_km_per_s": 4.97, "transverse_sound_speed_km_per_s": 2.59, "mean_sound_speed_km_per_s": 2.89, "debye_temperature_K": 352, "minimum_lattice_thermal_conductivity_W_per_m_K": 0.94}, "ground_state": {"method": "r²SCAN", "program": "dft", "energy_above_hull_meV_per_atom": 2, "magnetic_order": "none"}, "notes_on_the_results": {"notes": ["The crystal is so anisotropic that its polycrystal's shear modulus, and what follows from that, is only a rough guide."]}, "run_times": {"this_property": ["r²SCAN relaxation in a fixed cell for the elastic constants, 7 runs (20 atoms, 64 k-points): from 9 s (2 steps) to 16 s (4 steps) on 16 vCPUs (Intel Xeon), summing to 87 s."]}}